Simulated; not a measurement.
{"material": "amorphous Ge₉Te₇₁S₂₀", "nominal_atomic_percent": {"Ge": 9.0, "S": 20.0, "Te": 71.0}, "how_its_cells_were_made": "A learned potential (a NEP) cooled 6 melts of about 100 atoms (starting temperature 1200 K) at 0.7 K/ps, under 0.3 GPa, and another, PET-MAD, annealed them. VASP, in r²SCAN+rVV10 without spin, then relaxed each glass's atoms and volume at 0 K. The melts were cooled under a load, which was chosen to bring six trial glasses near their measured densities. So fast a quench leaves more disorder than a real glass has, and the composition may really crystallise or unmix.", "caution": "Some of these results are doubtful; see the notes after them.", "cell": "Number 3 of 6. One cell's values scatter about the glass's.", "atoms_in_the_cell": {"Ge": 9, "S": 20, "Te": 71}, "structure": {"method": "A learned potential's quench, last relaxed in r²SCAN+rVV10 by our DFT code.", "cubic_cell_side_angstrom": 14.918, "positions_angstrom": {"Ge": [[12.17, 3.96, 9.62], [9.85, 4.31, 7.73], [8.48, 3.31, 2.55], [13.48, 7.36, 4.96], [8.75, 10.37, 3.63], [10.74, 5.18, 4.45], [0.12, 10.24, 3.44], [8.35, 6.92, 2.6], [11.99, 10.58, 5.26]], "S": [[9.91, 11.39, 5.26], [14.0, 5.25, 9.5], [10.36, 5.34, 9.65], [12.35, 2.69, 11.34], [1.33, 10.8, 1.76], [14.76, 7.6, 6.8], [10.09, 10.21, 1.83], [7.26, 1.55, 2.47], [13.11, 11.4, 3.54], [7.23, 5.08, 3.2], [14.54, 8.03, 3.13], [12.96, 5.18, 4.81], [10.16, 3.07, 4.08], [10.54, 6.46, 2.64], [11.68, 3.04, 7.6], [1.04, 10.52, 5.52], [7.95, 7.57, 0.5], [7.87, 8.38, 4.24], [9.57, 5.93, 6.2], [11.55, 8.41, 5.34]], "Te": [[6.97, 10.68, 14.06], [14.55, 1.28, 3.66], [6.89, 12.09, 3.31], [10.11, 10.09, 12.87], [13.55, 3.26, 1.97], [9.31, 7.58, 12.1], [9.65, 12.41, 0.94], [8.36, 0.11, 5.38], [14.14, 14.09, 12.35], [5.94, 14.2, 6.49], [9.98, 14.5, 7.51], [4.71, 11.55, 9.7], [6.63, 11.53, 6.94], [1.9, 14.26, 5.16], [14.19, 4.17, 12.97], [1.12, 7.9, 11.4], [4.88, 7.09, 11.4], [3.69, 8.35, 0.04], [3.3, 0.5, 3.1], [3.26, 11.67, 12.1], [3.15, 4.59, 14.78], [12.29, 14.16, 10.32], [12.13, 12.97, 14.15], [3.51, 8.46, 6.05], [9.96, 0.72, 13.81], [8.64, 1.02, 9.69], [5.02, 2.23, 4.66], [13.48, 1.77, 14.54], [12.97, 7.1, 8.35], [7.5, 1.67, 12.68], [4.89, 3.03, 10.91], [3.39, 8.29, 3.09], [4.55, 1.58, 0.15], [1.73, 4.53, 6.68], [8.15, 4.32, 13.3], [12.63, 7.54, 0.01], [1.5, 13.48, 0.49], [14.2, 9.53, 13.72], [5.43, 6.68, 6.89], [11.74, 6.1, 12.8], [8.36, 11.74, 9.17], [13.71, 14.03, 1.34], [5.43, 10.3, 1.55], [1.18, 2.2, 9.98], [6.06, 13.07, 13.01], [10.81, 14.7, 2.64], [5.12, 13.85, 0.64], [2.92, 7.3, 9.33], [3.41, 14.04, 8.64], [12.32, 0.14, 4.92], [2.8, 4.51, 11.93], [1.49, 4.56, 3.97], [2.64, 0.24, 11.27], [0.58, 5.86, 14.9], [7.6, 3.02, 7.93], [3.62, 2.48, 6.99], [9.81, 13.72, 11.7], [0.97, 10.59, 10.8], [1.86, 1.17, 14.21], [7.43, 8.17, 7.96], [6.59, 5.19, 10.16], [14.49, 0.62, 8.23], [3.94, 5.55, 3.22], [9.93, 3.65, 0.37], [12.77, 11.4, 7.61], [6.64, 9.26, 10.51], [0.79, 13.07, 8.53], [5.74, 6.46, 14.84], [12.52, 10.08, 11.53], [10.61, 10.13, 8.78], [3.1, 11.71, 5.24]]}}, "density": {"method": "The volume that VASP's r²SCAN+rVV10 gave after the learned potential's quench.", "known_error": "It was about 4% under the measured density in 32 chalcogenide glasses and films.", "g_per_cm3": 5.18}, "thermal_conductivity": {"method": "Calculated by the harmonic theory of Allen and Feldman, in r²SCAN+rVV10 without spin, by our plane-wave PAW DFT code. That relaxed the cell's atoms again at its volume, to 0.003 eV/Å, and found its force constants by perturbation theory, at 300 eV and Γ. They were interpolated to 4×4×4 wavevectors. The long-ranged forces of the Born charges are left out in this cell, where the filled and empty levels at that k-point, which may be a defect's, lie within 0.5 eV, and the levels there are smeared by 0.05 eV. A mode's diffusivity sums its couplings to the others by the heat flux, and we gave that sum's delta function a Gaussian's standard deviation of 0.3 meV, which is four spacings of the lower half of the modes. The modes have Bose–Einstein statistics, and the structure is frozen at every temperature. Anharmonicity, the long free paths of sound waves, any electrons' heat and a film's interfaces are left out.", "known_error": "It usually reads low, and it failed its check on changes. For about 35 chalcogenide glasses and films at room temperature, it gave a median of about 0.75 of the measured value, and 0.6 to 1.15 for eight in ten. Most bulk selenides read about 0.7, as did Ge₂Sb₂Te₅, the best-measured film, while one laboratory's films and two Te-rich glasses mostly read high. It followed the changes among bulk Ge–Ga–Se glasses, but among like tellurides it did worse than assuming none. Other temperatures are unchecked, and many such glasses soften or crystallise below 600 K.", "cautions": ["Some of these results are doubtful; see the notes after them."], "at_300_k_w_per_m_k": 0.139, "along_x_y_and_z_at_300_k_w_per_m_k": [0.144, 0.132, 0.143], "by_temperature_w_per_m_k": {"100 K": 0.131, "150 K": 0.136, "200 K": 0.138, "250 K": 0.139, "300 K": 0.139, "400 K": 0.14, "500 K": 0.14, "600 K": 0.14}, "notes_on_the_results": {"cautions": ["In this cell, some interpolated modes away from Γ are imaginary, and are left out."]}}, "notes_on_the_results": {"caution": ["Some or all of this glass's cells have partly unmixed, into domains about as wide as a cell. So the values can depend on the cell's size, and needn't be a uniform glass's. "]}, "run_times": ["r²SCAN+rVV10 relaxation, perturbation theory and Allen–Feldman sums in our DFT code (100 atoms): 930 s on 16 vCPUs (AMD EPYC)."]}